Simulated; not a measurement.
{"formula": "Sc3O3Se", "space_group": "R-3", "property": "relaxed structure and formation energy", "method": {"name": "r²SCAN", "program": "dft", "known_error": "On oxides and halides in our tests, it missed measured formation enthalpies by 0.07 eV per atom and volumes by 1% on average. Its competing phases and elements may have used any of our builds. Put on one zero, their energies agreed within 0.13 meV per atom in nine of ten, but about one magnetic run in fifty ended in another state."}, "notes": ["The hull is built from a list of measured and predicted phases of these elements, in the same method. Most of those were relaxed by a learned potential and then loosely by DFT, which in a few left the potential's cell as it was.", "In our tests the cohesive energies of 22 transition metals missed by 0.4 eV per atom on average, and a compound carries its elements' errors in proportion.", "The formation energy is relative to hcp Sc (ferromagnetic in r²SCAN, unlike the real metal; the moments lower that metal by about 40 meV per Sc atom), O₂ molecules and trigonal Se.", "Our list of phases has no other structure of this formula, so none was compared."], "caution": "Some of these results are doubtful; see the notes after them.", "values": {"formation_energy_eV_per_atom": -3.177, "energy_above_hull_meV_per_atom": 103, "cohesive_energy_eV_per_atom": 6.48, "band_gap_eV": 0.27, "gap_is_direct": false, "least_direct_gap_eV": 0.88, "density_g_per_cm3": 4.17, "volume_Å3_per_atom": 14.91, "magnetic_order": "none", "dimensions_of_bonding": 3, "is_polar": false, "nearest_neighbours_Å": {"Sc–O": 2.07, "Sc–Se": 2.78}, "neighbours": {"Sc": "4 O at 2.07 to 2.16 Å and 2 Se at 2.78 and 2.79 Å [distorted ScO₄Se₂ trigonal prism]", "O": "4 Sc at 2.07 to 2.16 Å", "Se": "6 Sc (3 at 2.78 and 3 at 2.79 Å)"}, "shortest_distances_of_other_pairs_Å": {"Sc–Sc": 3.34}, "lowest_mixture_of_other_formulas": [{"formula": "Sc2O3", "space_group": "Ia-3", "share_of_atoms": 0.714, "formation_energy_eV_per_atom": -3.857, "structure_is_from": "the Materials Project"}, {"formula": "ScSe", "space_group": "P6_3/mmc", "share_of_atoms": 0.286, "formation_energy_eV_per_atom": -1.836, "structure_is_by_analogy": true}], "energy_above_that_mixture_meV_per_atom": 103}, "structure": {"cell": {"a": 6.119, "c": 19.304}, "sites": [["Sc", "18f", -0.0007, 0.3322, 0.2353], ["O", "18f", 0.0025, 0.3284, 0.1236], ["Se", "6c", 0, 0, 0.3331]], "relaxed_in": "r²SCAN", "before_relaxation": {"source": "a calculated one from the Alexandria database", "space_group": "R-3", "cell": {"a": 6.158, "c": 19.46}, "sites": [["Sc", "18f", 0.0002, 0.332, 0.2353], ["O", "18f", 0.0028, 0.3279, 0.1233], ["Se", "6c", 0, 0, 0.3331]]}}, "notes_on_the_results": {"notes": ["DFT reaches this structure both by itself and after a learned potential has taken the relaxation's first steps. No distortion of lower symmetry was looked for, except any that an order of spins or orbitals brings, so the crystal may be unstable against one.", "With a gap as narrow as this crystal's, r²SCAN can put the wrong valley lowest, as it does in Ge.", "Through its 4 O and 2 Se, Sc shares edges with 8 Sc, and corners with 6 Sc (Sc–O/Se–Sc 101 to 180°).", "The ScSe in the mixture lies 33 meV per atom below a measured form, which is in space group Fm-3m (COD 1537916).", "No moments survive from a start with parallel spins. The first, coarse run had moments, which died in the relaxation.", "The band gap is indirect, from a point near k = (0.39, 0.06, 1) to the zone-boundary point k = (0, 0, 1.5). The least direct gap lies at the zone-boundary point k = (0, 0, 1.5). Here k is in the reciprocal axes of the conventional cell.", "In r²SCAN, a gap as narrow as this crystal's is often half the real one, or less."]}, "run_times": {"relaxation_and_ground_state": ["The learned potential PET-MAD, first guess at the structure, which DFT may not use (14 atoms): 15 s on 4 vCPUs (Intel Xeon).", "r²SCAN single point, 6 runs (14 atoms): from 9 s (4×4×4 k-mesh, light settings) to 20 s (200 k-points) on 4 vCPUs (Intel Xeon), summing to 97 s.", "r²SCAN relaxation (14 atoms, 196 k-points, spin-polarised, 8 steps): 45 s on 16 vCPUs (Intel Xeon).", "r²SCAN relaxation (14 atoms, 50 k-points, 5 steps): 20 s on 4 vCPUs (Intel Xeon).", "r²SCAN single point with band energies (14 atoms, 100 k-points, bands at 112 k-points): 12 s on 16 vCPUs (Intel Xeon).", "r²SCAN single point with band energies (14 atoms, 100 k-points, bands at 42 k-points): 24 s on 4 vCPUs (Intel Xeon).", "Together these used 26 vCPU-minutes."]}}